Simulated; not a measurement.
{"reaction": "ZnH(OSiMe3) → ZnH + OSiMe3", "what": "Loss of OSiMe3 from hydrido(trimethylsiloxo)zinc as a radical, in the gas", "ligands": {"OSiMe3": "trimethylsiloxo"}, "about": "Each species is calculated as one uncharged molecule in vacuum, in its lowest form found, whatever its form in a real solid, liquid or vapour. Molecules are chosen to fill series, and some have never been made.", "series": ["Loss of OSiMe3 from MH(OSiMe3) as a radical, in the gas", "Loss of X from ZnHX as a radical, in the gas", "Loss of OSiMe3 from Zn(OSiMe3)Z as a radical, in the gas"], "method": {"program": "The DFT code, in Gaussian basis sets, with all electrons and scalar relativity (X2C).", "structures": "Shapes, conformers and spins were searched with the learned potential OrbMol-v2. The lowest few of each spin were then relaxed in PBE0-D3(BJ), which also gave the harmonic vibrations. That used x2c-TZVPPall on C and H, and the energies' basis on other atoms.", "energies": "Single points on those structures, each with a search for lower electronic states, in x2c-TZVPPall (quadruple zeta from K on) with added diffuse functions, and with no counterpoise correction. Open shells are unrestricted, and so is a singlet where that lowers it. Each species has the spin that is lowest in ωB97M-V, which is the main method. ωB97M(2) is a double hybrid.", "CCSD(T)": "On restricted Hartree–Fock orbitals, in x2c-TZVPPall, plus MP2's change on going to x2c-QZVPPall with added diffuse functions. Hf to Hg instead have cc-pwCVTZ-PP and cc-pwCVQZ-PP, with core potentials. The valence is correlated, with any shells just under it, and the rest is frozen. It isn't extrapolated to a complete basis.", "thermal_terms": "An ideal gas at 1 bar, of rigid rotors with PBE0-D3(BJ)'s unscaled harmonic vibrations. The entropy of modes under about 100 cm⁻¹ is damped by Grimme's formula. Only one conformer counts, so entropies and free energies of floppy molecules are rough. All the methods share these terms, and the spin–orbit shift.", "charges_and_bond_orders": "Intrinsic charges and spin populations come from the DFT code's own form of intrinsic atomic orbitals, and bond orders are Wiberg–Mayer indices in similar orbitals.", "spin_orbit_coupling": "Only degenerate radicals' first-order lowering is counted, from their PBE0 orbitals, or for a free atom from the DFT code's built-in PBE atom."}, "check_against_measurements": "This reaction counts as unchecked, as the check had too few cases like it. On 36 measured main-group bond enthalpies (nearly all to H, halogens or alkyls, and none of them to Ga or In), ωB97M-V is off by a mean of 10 kJ/mol (3.1%), and passes the marks that were set beforehand.", "check_of_the_search": "Of 139 random reactions that were searched again, with 2.5 times the effort and other random starts, 0 of 263 species and 2 of 32 saddles came out over 4 kJ/mol lower. The largest fall in a barrier was 41 kJ/mol (13%). The reaction enthalpies moved by a mean of 0.1 kJ/mol (0.04%). That leaves out 1 whose repeat hadn't ended.", "doubts": ["Some of these results are doubtful; see the notes after them."], "products_less_reactants": {"enthalpy_at_298_K_kJ_per_mol": {"ωB97M-V": 445.9, "PBE0-D3(BJ)": 427.1, "r²SCAN-D4": 428.6, "ωB97M(2)": 458.1, "CCSD(T)": 474.0}, "agreement": "The 5 values agree on its sign. They span 47 kJ/mol, or 11% of ωB97M-V's.", "its_parts_kJ_per_mol": {"ωB97M-V electronic energy": 457.5, "spin–orbit shift": -0.7, "PBE0-D3(BJ) zero-point energy": -14.4, "heating to 298 K": 3.6}, "PBE0-D3(BJ)_entropy_at_298_K_J_per_mol_K": 148, "ωB97M-V_Gibbs_energy_at_1_bar_kJ_per_mol": {"298 K": 402, "500 K": 370, "700 K": 339}, "D3(BJ)_dispersion's_part_of_PBE0's_value_kJ_per_mol": 6.6}, "the_broken_bond_in_PBE0-D3(BJ)": {"ligand": "OSiMe3", "distances_Å": {"Zn–O": 1.748}, "bond_order": 0.35, "relaxed_force_constant_N_per_m": 369, "ligand's_intrinsic_charge_e": -0.78, "ligand's_Bader_charge_e": -0.66, "electronic_energy_to_part_the_unrelaxed_fragments_kJ_per_mol": 450, "their_relaxation_afterwards_kJ_per_mol": {"the rest": -6, "the ligand": -6}}, "ceilings_on_the_rate": {"method": "A rough ceiling, as no path was searched: the equilibrium constant, times the rate at which the two products would rejoin if every collision of hard spheres 5 Å across did so, and at most kT/h. A barrier to rejoining, a change of spin or the need to line up makes the real rate lower, perhaps by powers of ten. It's the forward rate alone, in the high-pressure limit, so a small molecule at a reactor's pressure can be far slower, and a surface far faster. The rates aren't checked against measurements, and an error of 10 kJ/mol changes one 8-fold at 300 °C. The methods share their entropies, whose error can be tenfold too, and isn't in the spread.", "200 °C": {"log10_of_the_rate_per_s": {"ωB97M-V": -31.5, "PBE0-D3(BJ)": -29.4, "r²SCAN-D4": -29.6, "ωB97M(2)": -32.9, "CCSD(T)": -34.6}, "spread_across_methods_in_powers_of_ten": 5.2, "in_ωB97M-V": {"set_by": "the products' parting", "ΔH_kJ_per_mol": 445, "log10_of_the_prefactor_of_exp(−ΔH/RT)_per_s": 17.6}}, "300 °C": {"log10_of_the_rate_per_s": {"ωB97M-V": -22.9, "PBE0-D3(BJ)": -21.2, "r²SCAN-D4": -21.4, "ωB97M(2)": -24.0, "CCSD(T)": -25.5}, "spread_across_methods_in_powers_of_ten": 4.3, "in_ωB97M-V": {"set_by": "the products' parting", "ΔH_kJ_per_mol": 445, "log10_of_the_prefactor_of_exp(−ΔH/RT)_per_s": 17.6}}, "400 °C": {"log10_of_the_rate_per_s": {"ωB97M-V": -16.9, "PBE0-D3(BJ)": -15.4, "r²SCAN-D4": -15.5, "ωB97M(2)": -17.8, "CCSD(T)": -19.1}, "spread_across_methods_in_powers_of_ten": 3.6, "in_ωB97M-V": {"set_by": "the products' parting", "ΔH_kJ_per_mol": 444, "log10_of_the_prefactor_of_exp(−ΔH/RT)_per_s": 17.6}}}, "species": [{"species": "ZnH(OSiMe3)", "name": "hydrido(trimethylsiloxo)zinc", "formula": "C3H10OSiZn", "spin": "singlet", "starts_relaxed": {"by the learned potential": 32, "by DFT, until clearly higher": 2}, "in_PBE0-D3(BJ)": {"bonds_to_the_centre": [{"ligand": "H", "count": 1, "distances_Å": {"Zn–H": 1.492}, "bond_order": 0.69, "relaxed_force_constant_N_per_m": 247, "ligand's_intrinsic_charge_e": -0.44}, {"ligand": "OSiMe3", "count": 1, "distances_Å": {"Zn–O": 1.748}, "bond_order": 0.35, "relaxed_force_constant_N_per_m": 369, "ligand's_intrinsic_charge_e": -0.78}], "angles_degrees": {"H–Zn–O": [178]}, "centre's_charge_e": {"intrinsic": 1.21, "Bader": 0.96}, "dipole_moment_D": 0.85, "highest_filled_level_eV": -7.67, "orbital_gap_eV": 7.18, "zero_point_energy_kJ_per_mol": 319.2, "entropy_at_298_K_J_per_mol_K": 423, "strongest_harmonic_infrared_bands_[cm⁻¹,km/mol]": [[496, 70], [854, 249], [1032, 544], [1271, 128], [2056, 83]], "atoms_Å": "Zn 0.000 0.000 0.000; H 0.086 -0.227 -1.473; C 0.607 -1.741 3.590; Si 0.532 0.083 3.174; C 2.272 0.778 3.165; C -0.496 0.979 4.451; O -0.167 0.299 1.715; H 1.043 -1.904 4.579; H 1.216 -2.289 2.866; H -0.393 -2.182 3.589; H 2.267 1.841 2.912; H 2.747 0.671 4.144; H 2.903 0.262 2.436; H -1.516 0.589 4.470; H -0.550 2.047 4.228; H -0.072 0.865 5.452"}}, {"species": "ZnH", "name": "zinc monohydride", "formula": "HZn", "spin": "doublet", "⟨S²⟩_in_ωB97M-V": 0.756, "starts_relaxed": {"by the learned potential": 8, "by DFT, until clearly higher": 1}, "in_PBE0-D3(BJ)": {"bonds_to_the_centre": [{"ligand": "H", "count": 1, "distances_Å": {"Zn–H": 1.599}, "bond_order": 0.59, "relaxed_force_constant_N_per_m": 145, "ligand's_intrinsic_charge_e": -0.54}], "centre's_charge_e": {"intrinsic": 0.54, "Bader": 0.32}, "centre's_intrinsic_spin_population": 0.54, "dipole_moment_D": 0.49, "highest_filled_level_eV": -5.47, "orbital_gap_eV": 3.16, "zero_point_energy_kJ_per_mol": 9.4, "entropy_at_298_K_J_per_mol_K": 204, "strongest_harmonic_infrared_bands_[cm⁻¹,km/mol]": [[1575, 178]], "atoms_Å": "Zn 0.000 0.000 0.000; H -1.233 0.413 0.929"}}, {"species": "OSiMe3", "name": "trimethylsiloxyl radical", "formula": "C3H9OSi", "smiles": "C[Si](C)(C)[O]", "spin": "doublet", "⟨S²⟩_in_ωB97M-V": 0.754}], "notes_on_the_results": {"doubts": ["ωB97M-V's reaction energy is 28 kJ/mol below CCSD(T)'s 486 (both electronic), so the main value is unsure."]}, "run_times": ["search over shapes, conformers and spins, with the learned potential OrbMol-v2, 3 runs (2 to 16 atoms): 16 to 74 s each on 4 vCPUs (AMD EPYC).", "PBE0-D3(BJ) relaxations and vibrations, in the DFT code (16 atoms): 206 s on 8 vCPUs (AMD EPYC).", "single points in four functionals, with PBE0's charges and bond orders, in the DFT code (16 atoms): 104 s on 8 vCPUs (AMD EPYC).", "PBE0-D3(BJ) relaxations and vibrations, in the DFT code, 2 runs (2 to 14 atoms): 15 to 65 s each on 4 vCPUs (AMD EPYC).", "single points in four functionals, with PBE0's charges and bond orders, in the DFT code, 2 runs (2 to 14 atoms): 15 to 90 s each on 4 vCPUs (AMD EPYC).", "CCSD(T) in a triple-zeta basis, and MP2 in a quadruple-zeta one, in the DFT code, 2 runs (14 to 16 atoms): 172 to 293 s each on 16 vCPUs (AMD EPYC).", "CCSD(T) in a triple-zeta basis, and MP2 in a quadruple-zeta one, in the DFT code (2 atoms): 11 s on 4 vCPUs (AMD EPYC).", "PBE0-D3(BJ) single points of the two unrelaxed fragments, in the DFT code (14 atoms): 17 s on 4 vCPUs (AMD EPYC)."]}